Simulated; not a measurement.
{"formula": "ScNiIrAl", "space_group": "F-43m", "property": "Mössbauer parameters", "of": {"nucleus": "193Ir"}, "method": {"name": "r²SCAN", "program": "dft", "known_error": "In our tests its isomer shifts missed 7 measured ones by 0.12 mm/s on average, of a range of 2.5, but none was in an alloy."}, "notes": ["The parameters are for atoms at rest. They are calculated with harder PAW data than usual. Velocities are for the γ ray of 73 keV.", "The hyperfine field rests on the calculated magnetic order, leaves out its orbital and dipolar parts, which can be as large, and isn't given as a value. It has hardly been tested at this nucleus, and may be several times off.", "The isomer shift is against Ir metal, from the density at the nucleus by a straight line that is fitted to the measured shifts of 7 sites. So few sites make the known error itself unsure, and five of them are complex ions, which we calculated in salts of our own choice.", "The values leave out spin–orbit coupling."], "caution": "The crystal's structure or ground state is in some doubt; see the notes after the results.", "values": {"sites": {"Ir": {"isomer_shift_mm_per_s": 1.17, "quadrupole_splitting_mm_per_s": 0, "contact_hyperfine_field_T": null}}}, "structure": {"cell": {"a": 6.131}, "sites": [["Sc", "4a", 0, 0, 0], ["Ni", "4c", 0.25, 0.25, 0.25], ["Ir", "4d", 0.75, 0.75, 0.75], ["Al", "4b", 0.5, 0.5, 0.5]], "relaxed_in": "r²SCAN", "starting_structure": "a calculated one from the Alexandria database"}, "ground_state": {"method": "r²SCAN", "program": "dft", "energy_above_hull_meV_per_atom": 53, "magnetic_order": "ferromagnetic"}, "notes_on_the_results": {"notes": ["At Ir the calculation gives a contact hyperfine field of +66.0 T, counted as positive along the crystal's net spin moment.", "By Löwdin's projections, Ir's d orbitals hold 8.17 electrons. These counts move charge from anions to cations, so they compare only between sites with like neighbours, and to about 0.03 electron.", "The remaining notes are on the crystal's structure and ground state.", "DFT often gives a metal weak moments that the real one lacks, so this one's may not be real."]}, "run_times": {"this_property": ["r²SCAN single point with electric field gradients (4 atoms, 26×26×26 k-mesh, spin-polarised, 800 eV cutoff): 2.6 min on 16 vCPUs (AMD EPYC).", "r²SCAN single point with electric field gradients (4 atoms, 19×19×19 k-mesh, spin-polarised, 800 eV cutoff): 3.5 min on 4 vCPUs (AMD EPYC).", "r²SCAN single point (4 atoms, 15×15×15 k-mesh, spin-polarised): 53 s on 4 vCPUs (AMD EPYC).", "Together these used 59 vCPU-minutes."]}}